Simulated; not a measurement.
{"formula": "RbP4N7", "space_group": "Pnma", "property": "dielectric response", "method": {"name": "r²SCAN perturbation theory, at 0 K", "program": "dft", "known_error": "In our tests against measurements, in r²SCAN, electronic permittivities of main-group and closed-shell compounds were typically 4% too high (65 crystals), and static ones under 20 were 4% off (85, mostly measured at room temperature)."}, "notes": ["The indices and the reflectance, at normal incidence, hold well below the gap and above the vibrations, and the polarisability is by Clausius and Mossotti's relation. A single permittivity is a mean over directions, and the single index and the reflectance follow from the mean electronic permittivity. The principal indices are listed lowest first, and the birefringence is their spread.", "Tensors have x along a and y in the plane of a and b, and a Born tensor is that of the atom at its site's listed position, with a row for each direction of the field. An element's sites are numbered in the structure's order.", "The listed frequencies are harmonic, at Γ and transverse, with each degenerate set given once. Stability away from Γ wasn't calculated.", "The remaining notes are on the crystal's structure and ground state.", "The gap in r²SCAN is typically 20 to 30% too narrow, by our tests."], "caution": "The crystal's structure or ground state is in some doubt; see the notes after the results.", "values": {"static_permittivity": 8.16, "electronic_permittivity": 3.92, "ionic_permittivity": 4.24, "refractive_index": 1.98, "principal_refractive_indices": [1.967, 1.984, 1.986], "birefringence": 0.019, "reflectance_below_the_gap": 0.108, "electronic_polarisability_Å3_per_formula_unit": 16.9, "static_permittivity_tensor": [[8.62, 0, 0], [0, 7.81, 0], [0, 0, 8.05]], "electronic_permittivity_tensor": [[3.94, 0, 0], [0, 3.94, 0], [0, 0, 3.87]], "born_charges_e": [{"site": "Rb", "mean": 1.29, "tensor": [[1.3, 0, -0.05], [0, 1.32, 0], [-0.06, 0, 1.25]]}, {"site": "P1", "mean": 4.25, "tensor": [[4.05, -0.22, -0.49], [0.67, 4.94, 0.74], [0.09, -0.1, 3.75]]}, {"site": "P2", "mean": 3.89, "tensor": [[4.24, 0.55, 0.25], [0.11, 3.33, 0.06], [-0.12, 0.31, 4.09]]}, {"site": "N1", "mean": -2.59, "tensor": [[-1.54, 0, 0.07], [0, -4.79, 0], [0.11, 0, -1.45]]}, {"site": "N2", "mean": -2.52, "tensor": [[-3.46, 1.27, 0.26], [1.06, -2.43, 0.06], [0.26, 0, -1.68]]}, {"site": "N3", "mean": -2.42, "tensor": [[-1.77, 0.38, 0.45], [0.19, -2.34, -1.02], [0.4, -0.99, -3.16]]}, {"site": "N4", "mean": -2.53, "tensor": [[-2.94, 0.6, 0.53], [0.46, -1.76, 0.41], [0.11, 0.63, -2.9]]}], "infrared_active_frequencies_cm-1": [91, 93, 107, 108, 115, 124, 208, 212, 221, 255, 295, 310, 327, 329, 357, 378, 391, 404, 409, 445, 455, 461, 479, 480, 492, 493, 496, 523, 586, 646, 658, 713, 748, 748, 758, 782, 785, 811, 849, 867, 878, 882, 903, 937, 939, 1184, 1212, 1213, 1261, 1320, 1337, 1345], "permittivity_that_each_adds": [0.0, 0.01, 0.28, 0.24, 0.23, 0.0, 0.01, 0.0, 0.0, 0.01, 0.02, 0.01, 0.01, 0.08, 0.04, 0.03, 0.01, 0.07, 0.02, 0.02, 0.06, 0.14, 0.33, 0.36, 0.25, 0.03, 0.04, 0.14, 0.02, 0.03, 0.06, 0.06, 0.02, 0.0, 0.03, 0.11, 0.01, 0.29, 0.0, 0.0, 0.0, 0.33, 0.14, 0.08, 0.03, 0.33, 0.01, 0.1, 0.12, 0.0, 0.02, 0.0], "other_optical_frequencies_cm-1": [79, 82, 89, 92, 95, 97, 105, 123, 135, 142, 151, 167, 175, 177, 182, 202, 213, 215, 227, 257, 272, 292, 310, 324, 332, 336, 339, 350, 361, 362, 380, 384, 390, 413, 419, 421, 432, 459, 460, 471, 474, 476, 477, 488, 504, 504, 512, 525, 557, 570, 585, 599, 615, 620, 698, 698, 719, 739, 757, 782, 786, 807, 807, 817, 836, 838, 844, 856, 863, 911, 911, 917, 934, 936, 957, 1011, 1180, 1183, 1193, 1195, 1196, 1200, 1227, 1245, 1248, 1255, 1299, 1349, 1350], "highest_polar_longitudinal_frequency_cm-1": 1366}, "structure": {"cell": {"a": 9.913, "b": 12.34, "c": 4.695}, "sites": [["Rb", "4c", 0.1476, 0.25, 0.2273], ["P", "8d", 0.0885, 0.6301, 0.2143], ["P", "8d", 0.1567, 0.4999, 0.7217], ["N", "4c", 0.3714, 0.25, 0.7967], ["N", "8d", 0.0601, 0.1005, 0.6802], ["N", "8d", 0.1137, 0.6059, 0.8842], ["N", "8d", 0.2004, 0.5439, 0.3863]], "relaxed_in": "r²SCAN", "starting_structure": "a calculated one from the Materials Project"}, "ground_state": {"method": "r²SCAN", "program": "dft", "energy_above_hull_meV_per_atom": 0, "magnetic_order": "none"}, "notes_on_the_results": {"notes": ["Of the 4.24 that the ions add to the mean permittivity, 0.36 comes from the vibration at 480 cm⁻¹ (kinetic energy 57% N and 43% P). The lowest vibration that adds 0.1 or more is at 107 cm⁻¹ (72% Rb, 16% P and 13% N), and adds 0.28. The polar vibrations' mean frequency, weighted by what each adds and taken over inverse squares, is 241 cm⁻¹.", "The lowest optical vibration's kinetic energy is 92% Rb, and the highest one's 79% N and 21% P.", "The structure's symmetry forbids piezoelectricity.", "The remaining notes are on the crystal's structure and ground state.", "Learned potentials relaxed some other structures of this formula and put them higher, and DFT didn't calculate them, so one may still be lower."]}, "run_times": {"this_property": ["r²SCAN DFPT Γ-point phonons, permittivity and Born charges with their ground state (48 atoms, 16 k-points, further k-points of its own for the field's response): 2.0 min on 16 vCPUs (Intel Xeon)."]}}